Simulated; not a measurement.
{"formula": "Ti2NbB6", "space_group": "P6/mmm", "property": "Bader charges", "method": {"name": "r²SCAN, with Bader's analysis of the density", "program": "our DFT code", "known_error": "In our tests on over 100 crystals, our DFT code's and VASP's mean charges of an element differed by 0.01 e in the median, and by about 0.3 e at most, in perchlorates, where our DFT code's match a calculation with all the electrons."}, "notes": ["A Bader charge is not an oxidation state: in a salt it's usually smaller, and in an alloy it also counts how the atoms share the space.", "Our own script averages the atoms' charges, and gives any maximum of the density on a bond between two like atoms of a non-metal or metalloid to those atoms.", "Electrons between the atoms, as in an electride, count as an atom's unless the density has a maximum there."], "values": {"mean_charges_e": {"Ti": 1.52, "Nb": 1.43, "B": -0.75}, "mean_basin_volumes_Å3": {"Ti": 8.4, "Nb": 11.3, "B": 8.5}}, "structure": {"cell": {"a": 5.289, "c": 3.254}, "sites": [["Ti", "2c", "1/3", "2/3", 0], ["Nb", "1a", 0, 0, 0], ["B", "6k", 0.3362, 0, 0.5]], "relaxed_in": "r²SCAN", "starting_structure": "a calculated one from the Alexandria database"}, "ground_state": {"method": "r²SCAN", "program": "our DFT code", "energy_above_hull_meV_per_atom": 0, "magnetic_order": "none"}, "run_times": {"this_property": ["Our DFT code, r²SCAN single point with Bader charges (9 atoms, 1,500 k-points): 15 s on 4 vCPUs (AMD EPYC)."]}}